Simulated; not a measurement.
{"formula": "HfZr2Ni3PdAs4", "space_group": "Pm", "property": "Bader charges", "method": {"name": "r²SCAN, with Bader's analysis of the density", "program": "our DFT code", "known_error": "In our tests on over 100 crystals, our DFT code's and VASP's mean charges of an element differed by 0.01 e in the median, and by about 0.3 e at most, in perchlorates, where our DFT code's match a calculation with all the electrons."}, "notes": ["Sites are numbered by element in the order of the structure's list, and are given only where an element's atoms differ by 0.05 e or more.", "A Bader charge is not an oxidation state: in a salt it's usually smaller, and in an alloy it also counts how the atoms share the space.", "Our own script averages the atoms' charges, and gives any maximum of the density on a bond between two like atoms of a non-metal or metalloid to those atoms.", "Electrons between the atoms, as in an electride, count as an atom's unless the density has a maximum there.", "The values leave out spin–orbit coupling."], "structure": {"cell": {"a": 6.476, "b": 3.83, "c": 7.325, "beta": 90.62}, "sites": [["Hf", "1a", 0, 0, 0], ["Zr", "1b", 0.0536, 0.5, 0.3726], ["Zr", "1b", 0.5459, 0.5, 0.5132], ["Ni", "1a", 0.3693, 0, 0.2493], ["Ni", "1b", 0.1457, 0.5, 0.7545], ["Ni", "1b", 0.6595, 0.5, 0.1366], ["Pd", "1a", 0.8805, 0, 0.6296], ["As", "1a", 0.2729, 0, 0.5865], ["As", "1a", 0.7492, 0, 0.2998], ["As", "1b", 0.2935, 0.5, 0.0603], ["As", "1b", 0.7483, 0.5, 0.8306]], "relaxed_in": "r²SCAN", "starting_structure": "a calculated one from the Open Quantum Materials Database"}, "values": {"mean_charges_e": {"Hf": 1.7, "Zr": 1.6, "Ni": -0.17, "Pd": -0.62, "As": -0.95}, "charges_of_unlike_sites_e": {"Zr1": 1.58, "Zr2": 1.63, "Ni1": -0.24, "Ni2": -0.16, "Ni3": -0.1, "As1": -0.99, "As2": -1.12, "As3": -0.94, "As4": -0.73}, "mean_basin_volumes_Å3": {"Hf": 13.7, "Zr": 13.7, "Ni": 13.3, "Pd": 17.3, "As": 20.8}}, "ground_state": {"method": "r²SCAN", "program": "our DFT code", "energy_above_hull_meV_per_atom": 47, "magnetic_order": "none"}, "run_times": {"this_property": ["Our DFT code, r²SCAN single point with Bader charges (11 atoms, 480 k-points): 47 s on 16 vCPUs (Intel Xeon)."]}}